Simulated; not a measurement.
{"formula": "InAlSe3", "space_group": "C2/m", "property": "refractive index and optical absorption", "method": {"name": "r²SCAN+rVV10 by independent particles, moved to HSE06's gap, without excitons, local fields, phonons or spin–orbit coupling", "program": "dft", "known_error": "In our tests on 54 crystals with direct gaps over 1.2 eV, it missed the refractive index measured below the gap by 3% on average, while Abbe numbers were about a quarter too high, and absorption near the edge was often only half the measured."}, "notes": ["Local fields would lower the index and the absorption most for light polarised perpendicular to its layers. In our tests on four layered semiconductors, that index less the one within the layers was 0.2 to 0.6 too high, so a large birefringence may be half the real one, and a small one many times too small or of the wrong sign.", "The onsets share the error of HSE06's gap. In our tests on 150 semiconductors to which it gave 1 to 4 eV, HSE06 missed the measured gap by 0.3 eV on average, and was up to about 1 eV too narrow in ionic ones.", "The remaining notes are on the crystal's structure and ground state.", "The gap in r²SCAN+rVV10 is typically 20 to 30% too narrow, by our tests."], "caution": "Some of these results are doubtful; see the notes after them.", "values": {"refractive_index_at_long_wavelengths": 2.67, "electronic_permittivity": 7.12, "refractive_index_at_589_nm": 3.19, "refractive_index_at_589_nm_by_polarisation": {"along a": 2.93, "along b": 3.1, "perpendicular to the ab plane": 3.53}, "birefringence_at_long_wavelengths": 0.269, "birefringence_at_589_nm": 0.594, "abbe_number": null, "onset_of_direct_absorption_at_1_per_μm_eV": 1.88, "onset_above_band_gap_eV": 0.21, "onset_of_direct_absorption_at_10_per_μm_eV": 2.35, "direct_absorption_at_589_nm_per_μm": 3.0, "efficiency_of_an_ideal_solar_cell_0.5_μm_thick_by_direct_absorption_percent": 23.4}, "structure": {"cell": {"a": 13.246, "b": 3.855, "c": 10.425, "beta": 94.45}, "sites": [["In", "4i", 0.155, 0, 0.3842], ["Al", "4i", 0.4202, 0, 0.2009], ["Se", "4i", 0.1427, 0, 0.9043], ["Se", "4i", 0.3576, 0, 0.4224], ["Se", "4i", 0.3964, 0, 0.7794]], "relaxed_in": "r²SCAN+rVV10", "starting_structure": "a calculated one from the Alexandria database"}, "ground_state": {"method": "r²SCAN+rVV10", "program": "dft", "energy_above_hull_meV_per_atom": 88, "magnetic_order": "none"}, "notes_on_the_results": {"notes": ["Every transition is moved up by 0.44 eV, which makes the least direct gap 1.70 eV, as in HSE06. The band gap in HSE06 is 1.66 eV, and without phonons nothing is absorbed between the two.", "The transition across r²SCAN+rVV10's least direct gap, at Γ, is allowed: its Kane energy 2|p|²/m is 1.82 eV, as a mean over polarisations.", "Some polarisation reaches 1 per μm at 1.72 eV, and at 2.10 eV all of them do, a spread of 0.37 eV. The first polarisation lies at 29° from a and the last along b, 90° apart.", "Up to 9 eV, the mean ε₂, smoothed by 0.1 eV, has a peak of 12 at 5.7 eV.", "Light of 589 nm lies above the direct gap, so the index there is the real part of a complex one, which we haven't tested and which can change fast with the wavelength. The mean index rises by 0.0407 from 656 to 486 nm, for an Abbe number of 54.1, which doesn't count, since the crystal absorbs at or near those wavelengths.", "Sunlight (AM1.5G) offers 23.6 mA/cm² above the band gap of 1.66 eV, of which a film 500 nm thick on a mirror, with no reflection at its front, absorbs 18.7. With only the radiative loss of a perfect absorber with that gap, a film's efficiency would be 23.4%.", "The remaining notes are on the crystal's structure and ground state.", "The crystal lies 88 meV per atom above another structure of this formula, one from the Materials Project in space group P6_1."]}, "run_times": {"this_property": ["HSE06 single point with band energies (10 atoms, 60 k-points, bands at 4 k-points): 39 s on 16 vCPUs (Intel Xeon).", "r²SCAN+rVV10 single point with independent-particle optics (10 atoms, 80 k-points, 40-point k-mesh for the optics, 113 bands, k·p interpolation between the k-points): 2.0 min on 4 vCPUs (Intel Xeon).", "r²SCAN+rVV10 single point with independent-particle optics (10 atoms, 80 k-points, 1 k-point for the optics, 16 empty bands): 49 s on 4 vCPUs (Intel Xeon).", "Together these used 22 vCPU-minutes."]}}